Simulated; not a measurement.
{"formula": "Na2SrPbBr6", "space_group": "R3", "property": "effective masses", "method": {"name": "r²SCAN+rVV10 without spin–orbit coupling or phonons, as the bare bands' conductivity masses, averaged over each edge's carriers at 300 K", "program": "The DFT code and BoltzTraP2 26.3.1"}, "notes": ["A carrier's mass is the harmonic mean over directions.", "The distance to the next band is the least at one k-point, among the states within 0.1 eV of the edge.", "Spin–orbit coupling on its heavy atoms can change the masses markedly.", "Coordinates of k are in the reciprocal axes of the conventional cell.", "The remaining notes are on the crystal's structure and ground state.", "Without spin–orbit coupling, the gap in r²SCAN+rVV10 of a halide of Tl or Pb is typically about 10% too narrow.", "With spin–orbit coupling a gap in r²SCAN+rVV10 is usually too narrow, so it needn't be nearer the real one than the gap without."], "caution": "Some of these results are doubtful; see the notes after them.", "values": {"electron_mass_mₑ": 1.3, "electron_masses_by_direction_mₑ": {"in the ab plane": 1.0, "along c": 2.4}, "electron_density_of_states_mass_mₑ": 1.3, "effective_density_of_conduction_states_at_300_K_per_cm3": 3.7e+19, "conduction_bottom_at": "zone-boundary point k = (0, 0, 1.5)", "distance_to_the_next_conduction_band_eV": 0.4, "hole_mass_mₑ": 3.7, "hole_masses_by_direction_mₑ": {"in the ab plane": 3.2, "along c": 5.0}, "hole_density_of_states_mass_mₑ": 8.2, "effective_density_of_valence_states_at_300_K_per_cm3": 5.9e+20, "valence_top_at": "near k = (0.29, −0.1, 0.17)", "distance_to_the_next_valence_band_eV": 0.48}, "structure": {"cell": {"a": 7.502, "c": 20.097}, "sites": [["Na", "3a", 0, 0, 0], ["Na", "3a", 0, 0, 0.4994], ["Sr", "3a", 0, 0, 0.1973], ["Pb", "3a", 0, 0, 0.6964], ["Br", "9b", 0.019, 0.3136, 0.596], ["Br", "9b", 0.0189, 0.7041, 0.0954]], "relaxed_in": "r²SCAN+rVV10", "starting_structure": "a calculated one from the Alexandria database"}, "ground_state": {"method": "r²SCAN+rVV10", "program": "dft", "energy_above_hull_meV_per_atom": 36, "magnetic_order": "none"}, "notes_on_the_results": {"on_the_method": {"known_error": "We have no test on bands as narrow as its holes', whose masses depend strongly on the functional, and whose real carriers often hop as small polarons."}}, "run_times": {"this_property": ["r²SCAN+rVV10 single point with band energies, 2 runs (10 atoms, 3×3×3 k-mesh): 9 s (bands at 1 k-point) and 20 s (bands at 35 k-points) on 4 vCPUs (Intel Xeon).", "r²SCAN+rVV10 single point with band energies, 4 runs (10 atoms, 3×3×3 k-mesh): from 11 s (bands at 82 k-points) to 15 s (bands at 259 k-points) on 16 vCPUs, summing to 50 s.", "BoltzTraP2, band interpolation and Boltzmann transport (10 atoms, 4 bands, 336 irreducible k-points): 4 s on 4 vCPUs (Intel Xeon).", "Together these used 16 vCPU-minutes."]}}